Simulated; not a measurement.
{"formula": "MnGa2Br4Cl4", "space_group": "C2/m", "property": "refractive index and optical absorption", "method": {"name": "r²SCAN+U+rVV10 by independent particles, moved to HSE06's gap, without excitons, local fields, phonons or spin–orbit coupling", "program": "dft", "known_error": "We have no test on magnets, and in our tests on 54 other crystals with direct gaps over 1.2 eV, it missed the refractive index measured below the gap by 3% on average."}, "notes": ["In a magnet one shift for all transitions is crude, and those within an ion's own shell, which colour many such crystals, are missing. Local fields would lower the index and the absorption most for light polarised perpendicular to its chains.", "The onsets share the error of HSE06's gap. We have no test on such salts of divalent manganese, and in our tests on ten ionic halides without moments, to which it gave 4 to 6 eV, HSE06 was 1.1 to 2.6 eV narrower than the measured band gap.", "The remaining notes are on the crystal's structure and ground state.", "In our tests on five chlorides and bromides, the gap in r²SCAN with a U was up to 1.5 eV too narrow.", "r²SCAN+U+rVV10 can choose the wrong magnetic order, or give one to a crystal that really has none."], "caution": "The crystal's structure or ground state is in some doubt; see the notes after the results.", "structure": {"cell": {"a": 12.551, "b": 8.176, "c": 6.169, "beta": 92.69}, "sites": [["Mn", "2a", 0, 0, 0], ["Ga", "4i", 0.1858, 0, 0.6313], ["Br", "4i", 0.1841, 0, 0.2517], ["Br", "4i", 0.3595, 0, 0.755], ["Cl", "8j", 0.0889, 0.205, 0.7566]], "relaxed_in": "r²SCAN+U+rVV10 (U = 1.7 eV on Mn)", "starting_structure": "a calculated one from the Open Quantum Materials Database"}, "values": {"refractive_index_at_long_wavelengths": 1.81, "electronic_permittivity": 3.27, "refractive_index_at_589_nm": 1.84, "refractive_index_at_589_nm_by_polarisation": {"along b": 1.77, "at 43° from a": 1.87, "at 46° from c": 1.9}, "birefringence_at_long_wavelengths": 0.115, "birefringence_at_589_nm": 0.129, "abbe_number": 32, "onset_of_direct_absorption_at_1_per_μm_eV": 4.69, "onset_above_band_gap_eV": 0.22, "onset_of_direct_absorption_at_10_per_μm_eV": 5.33, "direct_absorption_at_589_nm_per_μm": 0, "efficiency_of_an_ideal_solar_cell_0.5_μm_thick_by_direct_absorption_percent": 0.0}, "ground_state": {"method": "r²SCAN+U+rVV10", "program": "dft", "energy_above_hull_meV_per_atom": 7, "magnetic_order": "antiferromagnetic"}, "notes_on_the_results": {"notes": ["Every transition is moved up by 0.79 eV, which makes the least direct gap 4.51 eV, as in HSE06. The band gap in HSE06 is 4.47 eV, and without phonons nothing is absorbed between the two.", "The transition across r²SCAN+U+rVV10's least direct gap is forbidden or nearly so: its Kane energy 2|p|²/m is under 0.01 eV. The first transition at that point whose mean Kane energy is 1 eV or more lies 0.17 eV higher.", "The polarisations' onsets lie close together: their spread, from where one reaches 1 per μm to where all do, is 0.08 eV.", "Up to 12 eV, the mean ε₂, smoothed by 0.1 eV, has peaks of 4.0 at 8.4 eV and 5.1 at 10.2 eV.", "The remaining notes are on the crystal's structure and ground state.", "The crystal's relaxation moved far from the starting structure."]}, "run_times": {"this_property": ["HSE06 single point with band energies (22 atoms, 12 k-points, bands at 5 k-points, spin-polarised): 96 s on 16 vCPUs (Intel Xeon).", "r²SCAN+U+rVV10 single point with independent-particle optics (22 atoms, 72 k-points, 219 bands, k·p interpolation between the k-points, spin-polarised): 3.3 min on 16 vCPUs (Intel Xeon).", "r²SCAN+U+rVV10 single point with independent-particle optics (22 atoms, 72 k-points, 1 k-point for the optics, 65 empty bands, spin-polarised): 92 s on 16 vCPUs (AMD EPYC).", "Together these used 1.7 vCPU-hours."]}}